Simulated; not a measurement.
{"formula": "LaMoN3", "space_group": "Ama2", "property": "effective masses", "method": {"name": "r²SCAN without spin–orbit coupling or phonons, as the bare bands' conductivity masses, averaged over each edge's carriers at 300 K", "program": "The DFT code and BoltzTraP2 26.3.1", "known_error": "In our tests against HSE06 with spin–orbit coupling, r²SCAN's mean masses were 8% off for the electrons of 12 semiconductors and 13% off for the holes of nine, which were mostly too light."}, "notes": ["A carrier's mass is the harmonic mean over directions.", "The distance to the next band is the least at one k-point, among the states within 0.1 eV of the edge.", "Coordinates of k are in the reciprocal axes of the conventional cell.", "The remaining notes are on the crystal's structure and ground state.", "The gap in r²SCAN is typically 20 to 30% too narrow, by our tests."], "structure": {"cell": {"a": 3.956, "b": 14.318, "c": 5.746}, "sites": [["La", "4b", 0.25, 0.1731, 0], ["Mo", "4b", 0.25, 0.4128, 0.0511], ["N", "4b", 0.25, 0.0564, 0.6167], ["N", "4b", 0.25, 0.3134, 0.251], ["N", "4b", 0.25, 0.3618, 0.7684]], "relaxed_in": "r²SCAN", "starting_structure": "a calculated one from the Materials Project"}, "values": {"electron_mass_mₑ": 0.51, "electron_masses_by_direction_mₑ": {"along a": 0.31, "along c": 0.63, "along b": 0.93}, "electron_density_of_states_mass_mₑ": 0.54, "effective_density_of_conduction_states_at_300_K_per_cm3": 1e+19, "conduction_bottom_at": "zone-boundary point k = (0, 1, 0)", "distance_to_the_next_conduction_band_eV": 1.19, "hole_mass_mₑ": 1.1, "hole_masses_by_direction_mₑ": {"along a": 0.45, "along b": 4.0, "along c": 4.4}, "hole_density_of_states_mass_mₑ": 3.3, "effective_density_of_valence_states_at_300_K_per_cm3": 1.5e+20, "valence_top_at": "near k = (0.31, 0.01, 0.01)", "distance_to_the_next_valence_band_eV": 0.35}, "ground_state": {"method": "r²SCAN", "program": "dft", "energy_above_hull_meV_per_atom": 18, "magnetic_order": "none"}, "notes_on_the_results": {"notes": ["The remaining notes are on the crystal's structure and ground state.", "The crystal lies 18 meV per atom above another structure of this formula, one from the Materials Project in space group C2/c."]}, "run_times": {"this_property": ["r²SCAN single point with band energies, 2 runs (10 atoms, 60 k-points): 7 s (bands at 1 k-point) and 15 s (bands at 65 k-points) on 4 vCPUs (AMD EPYC).", "r²SCAN single point with band energies, 5 runs (10 atoms, 60 k-points): from 13 s (bands at 286 k-points) to 19 s (bands at 320 k-points) on 16 vCPUs (AMD EPYC), summing to 72 s.", "BoltzTraP2, band interpolation and Boltzmann transport (10 atoms, 3 bands, 834 irreducible k-points): 49 s on 4 vCPUs (AMD EPYC).", "Together these used 24 vCPU-minutes."]}}